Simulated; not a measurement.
{"material": "amorphous Ta₄₂Ti₂₇Zr₂₁Hf₁₀ oxide", "nominal_atomic_percent": {"Hf": 3.12, "O": 68.85, "Ta": 13.08, "Ti": 8.41, "Zr": 6.54}, "how_its_cells_were_made": "The learned potential PET-MAD-S 1.6 cooled 6 melts of about 100 atoms (starting temperature 4000 to 4400 K) at 88 to 98 K/ps, with its pressure corrected to DFT's, to 45% of their starting temperature, and then to 300 K in a few ps. VASP, in r²SCAN+rVV10 without spin, then relaxed each glass's atoms and volume at 0 K. Springs kept the hot anions from pairing. So fast a quench leaves more disorder than a real glass has, and the composition may really crystallise or unmix.", "cell": "Number 2 of 6. One cell's values scatter about the glass's.", "atoms_in_the_cell": {"Hf": 3, "O": 66, "Ta": 12, "Ti": 9, "Zr": 6}, "structure": {"method": "A learned potential's quench, last relaxed in r²SCAN+rVV10 by our DFT code.", "cubic_cell_side_angstrom": 10.671, "positions_angstrom": {"Hf": [[2.12, 1.48, 3.84], [4.77, 3.45, 5.42], [0.1, 2.72, 0.77]], "O": [[1.64, 4.34, 6.45], [7.04, 4.71, 10.66], [4.87, 5.5, 5.88], [10.17, 3.86, 9.45], [9.13, 3.24, 4.2], [0.68, 7.91, 2.26], [9.22, 10.48, 4.43], [2.15, 5.58, 8.92], [0.07, 8.29, 4.66], [5.42, 1.4, 9.94], [6.37, 2.98, 4.45], [7.51, 0.2, 0.08], [4.26, 3.55, 10.6], [1.09, 10.6, 4.76], [6.16, 8.53, 10.15], [3.49, 1.37, 8.45], [4.87, 8.39, 6.16], [4.85, 1.55, 6.17], [4.82, 6.4, 8.79], [1.74, 2.8, 2.25], [7.35, 7.08, 1.64], [3.1, 10.34, 6.59], [3.97, 0.62, 3.93], [3.51, 8.59, 8.9], [6.48, 10.46, 4.99], [0.91, 9.51, 7.79], [10.54, 5.98, 5.68], [1.78, 2.75, 10.31], [5.91, 9.72, 2.13], [3.81, 8.45, 1.13], [9.23, 9.28, 1.81], [9.9, 0.98, 7.29], [9.79, 1.52, 10.0], [8.87, 3.23, 1.51], [7.58, 0.96, 2.6], [6.17, 2.61, 1.6], [10.41, 0.92, 1.78], [9.12, 8.41, 6.85], [4.99, 6.29, 0.74], [7.61, 5.0, 8.04], [10.16, 9.49, 10.17], [2.53, 5.43, 1.05], [5.68, 10.38, 7.64], [7.78, 8.27, 4.09], [6.79, 7.16, 7.33], [10.47, 6.2, 8.17], [3.12, 3.24, 4.38], [5.27, 3.54, 7.53], [2.23, 0.11, 10.17], [4.15, 0.77, 1.24], [7.45, 2.01, 8.17], [7.12, 4.74, 2.62], [2.03, 10.47, 2.42], [5.49, 6.82, 3.67], [9.33, 6.23, 2.99], [0.77, 4.79, 3.67], [2.57, 7.08, 6.28], [0.05, 4.83, 0.98], [7.83, 5.71, 5.29], [3.85, 8.89, 4.05], [1.24, 7.35, 10.46], [9.6, 3.68, 6.88], [9.45, 6.66, 10.49], [2.64, 6.35, 3.74], [4.46, 4.45, 2.7], [0.82, 2.31, 5.12]], "Ta": [[4.62, 10.28, 5.47], [7.36, 6.52, 3.69], [5.58, 1.61, 8.04], [2.5, 10.11, 8.39], [9.28, 2.39, 8.27], [4.0, 7.09, 4.94], [7.68, 2.84, 3.1], [5.49, 4.38, 1.01], [10.63, 3.89, 5.27], [0.46, 5.54, 9.85], [3.33, 1.72, 10.35], [2.57, 4.6, 2.72]], "Ti": [[5.86, 8.0, 1.12], [3.73, 9.85, 2.32], [0.29, 6.73, 3.74], [1.41, 5.94, 7.04], [9.28, 0.06, 0.5], [5.93, 5.39, 7.69], [7.62, 10.04, 3.71], [10.35, 8.09, 0.58], [6.16, 0.79, 1.1]], "Zr": [[3.32, 6.83, 10.32], [8.61, 5.26, 1.12], [5.56, 8.39, 8.22], [0.19, 9.77, 3.14], [10.27, 9.86, 6.23], [8.75, 6.44, 6.97]]}}, "density": {"method": "The volume that VASP's r²SCAN+rVV10 gave after the learned potential's quench.", "known_error": "It was 4% from the measured density (root mean square) in 45 oxide glasses and dense films.", "g_per_cm3": 6.48}, "thermal_conductivity": {"method": "Calculated by the harmonic theory of Allen and Feldman, in r²SCAN+rVV10 without spin, by our plane-wave PAW DFT code. That relaxed the cell's atoms again at its volume, to 0.003 eV/Å, and found its force constants by perturbation theory, at 500 eV and Γ. They were interpolated to 4×4×4 wavevectors, with the long-ranged forces of the Born charges. A mode's diffusivity sums its couplings to the others by the heat flux, and we gave that sum's delta function a Gaussian's standard deviation of 1.2 meV, which is four spacings of the lower half of the modes. The modes have Bose–Einstein statistics, and the structure is frozen at every temperature. Anharmonicity, the long free paths of sound waves, any electrons' heat and a film's interfaces are left out.", "known_error": "It usually reads low, and it failed its check on films. For about 55 bulk oxide glasses at room temperature, it gave a median 0.8 of the measured value, and 0.65 to 1.1 for eight in ten. About a quarter of those were measured as diffusivities, which we multiplied by our own heat capacities. For 19 oxide and nitride films the median was 0.8 too, but that range was 0.5 to 1.6, and it predicted the changes between one laboratory's films no better than assuming none. In–Zn and In–Ga–Zn oxides read 0.45 to 0.75, and no oxide of Hf or Zr could be checked. Other temperatures are nearly unchecked, and the cold values can be much lower still, as Si₃N₄'s was at 100 K.", "at_300_k_w_per_m_k": 0.841, "along_x_y_and_z_at_300_k_w_per_m_k": [0.839, 0.928, 0.756], "by_temperature_w_per_m_k": {"100 K": 0.395, "150 K": 0.56, "200 K": 0.683, "250 K": 0.774, "300 K": 0.841, "400 K": 0.927, "500 K": 0.977, "600 K": 1.01}}, "dielectric_response": {"method": "Perturbation theory in r²SCAN+rVV10 by our DFT code, on a shifted 2×2×2 mesh, with the ions' part from the harmonic modes at Γ. One soft mode can dominate that part in a cell.", "known_error": "These weren't themselves checked against measurements. In 356 oxide cells both constants were a median 2% above those of a method in VASP, whose static constant erred by about 25% against measured oxides. That one was 1.6 to 1.8 times too high for five of nine films with much La or Zr, and only 0.4 to 0.6 of the four highest measured constants, those of Nb₂O₅, SrTa₂O₆, LaLuO₃ and a bismuth borate.", "electronic_dielectric_constant": 4.7, "static_dielectric_constant": 20.6, "mean_born_charges_e": {"Hf": 5.33, "O": -2.56, "Ta": 6.41, "Ti": 4.8, "Zr": 5.52}}, "run_times": ["r²SCAN+rVV10 relaxation, perturbation theory with a field and Allen–Feldman sums in our DFT code (96 atoms): 503 s on 16 vCPUs (AMD EPYC)."]}